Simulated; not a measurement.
{"property": "core-level binding energies and their shifts (XPS)", "surface": "bare cubic TaN(100), distorted", "species": "SF6 (sulfur hexafluoride), after a reaction on the surface. It is split into F2S (bonded to the surface's Ta) and 4 × F (bonded to the surface's Ta). Within the adsorbate 4 S–F bonds opened.", "series": ["Core levels of the products of the adsorption of fluorinating gases on bare cubic TaN(100), distorted, changing the gas", "Core levels of the products of the adsorption of compounds of S on bare cubic TaN(100), distorted, changing the ligands", "Core levels of the products of the adsorption of the compounds MF6 on bare cubic TaN(100), distorted, changing the central atom M"], "slab": "The slab was cut from the bulk crystal, with 3 atomic layers. The lowest is held at the bulk's places. The best arrangements from annealing with the learned potential PET-MAD-S were at most 0.01 eV lower in DFT. Here its cell has 48 Ta, 48 N, S and 6 F in all, on 1.54 nm², which makes 0.65 of the added species per nm². Real cubic TaN has vacancies. This perfect, thin slab distorts, which lifts one top N in four and lowers the energy by about 0.17 eV for each top Ta. That pattern is this cell's, not a measured one, and an adsorbate can change it. The clean face is metastable, as a rearranged form of a slab of 64 atoms lies about 0.9 eV lower in r²SCAN+rVV10.", "definition": "A binding energy is the energy that takes one electron out of that atom's core shell, with the other electrons relaxed and the nuclei held, as in the main line of an X-ray photoelectron spectrum (XPS). It counts from the Fermi level. For a shift from a gas, the clean face's work function is added. A shift is this line less the other, so that a positive one is a higher binding energy. Its initial-state part is the change in the depth of the shell's Kohn–Sham level without a hole, and its final-state part is the rest, which is negative where the hole is better screened. Satellites, multiplets and vibrations are left out.", "method": "Plane-wave PAW DFT in VASP 6.6.1, in r²SCAN, RPBE and PBEsol, all on that one structure, with a cutoff of 450 eV, real-space projectors, Gaussian smearing of 0.15 eV, a Γ-centred 3×3 mesh, and the Coulomb kernel cut off across the vacuum. The PAW files are Ta_pv, N_GW, S_GW and F. Each energy is the difference of two self-consistent total energies, with and without the hole (ΔSCF). The hole is spherical and has no spin, and the rest of the core is frozen. The runs have no spin. The electron goes to the Fermi level. Our own classical correction, for a charge and its mirror image with the calculated dipole, takes out the repulsion of the hole's periodic images. Charges are Bader's, from critic2, and count the hole's own. They're only a rough guide to a shift, since a hole makes its atom's basin swell, and the border between two atoms of one element moves easily. So a species' gain of Bader electrons overstates what the hole draws from the slab, most of all where its atom is bonded to the surface. A bond here is a distance within about 0.4 Å of the sum of two covalent radii.", "scale": "The calculation gives only differences, so each functional is made to match one measured line of each element, which no shift depends on: S 2p3/2 at 170.2 eV in H2S gas (as given by Jolly, 1980); F 1s at 694.31 eV in HF gas (as given by Beach, 1985); Ta 4f7/2 at 21.6 eV from the Fermi level in tantalum (as given by the X-Ray Data Booklet); N 1s at 405.52 eV in NH3 gas (as given by Jana and Herbert, 2023).", "known_errors": "Our lab check was on faces of metals, clean and with atoms or small molecules. r²SCAN missed 19 measured shifts of the substrate's own top atoms by 0.07 eV on average, or 20% of their mean size (RPBE by 0.06 eV and PBEsol by 0.06 eV), and by 0.1 at most, and had the right sign in 15 of the 15 of 0.2 eV or more. It missed 34 binding energies by 0.20 eV on average, or 0.05% (RPBE by 0.26 eV and PBEsol by 0.27 eV), and by 0.7 at most. In a change of those from one species or surface to another it missed by 0.29 eV, or 23% of the changes' mean size. That met our own marks. It had no case like this one, with such a species on this sort of substrate, so these values' errors may be larger. The scale of Ta is set in a metallic crystal, and carries over to other materials less well. On such scales r²SCAN's binding energies of gases were off from measurements by -0.1 to +0.1 eV for Sn, -1.2 to -0.3 eV for Ti, -1.1 to -0.3 eV for Cr, +0.3 to +0.4 eV for Fe and +0.2 to +0.9 eV for Co (at most 0.3%), and no other element was tested. A distance between such a line and another element's has that error too, and shifts between like compounds should be surer. On the molecules by which we chose the PAW files, r²SCAN's shifts differed on average from those of all-electron PySCF, whose whole core relaxes, by 0.29 eV for S (6%; 6 molecules; 0.05 eV in the final-state part alone), 0.03 eV for F (3%; 8 molecules; 0.01 eV in the final-state part alone), 0.19 eV for Ta (6%; 3 molecules; 0.07 eV in the final-state part alone) and 0.04 eV for N (1%; 8 molecules; 0.02 eV in the final-state part alone). In tests on Al, Cu or Ru, a line moved by 0.02 eV on average and 0.07 at most with the holes twice as far apart, at the same coverage (6 holes, in PBEsol); by 0.01 eV on average and 0.02 at most with a finer k-mesh (6 holes, in PBEsol); by 0.04 eV on average and 0.14 at most with a cutoff of 600 eV and exact projectors (6 holes, in r²SCAN). At the top of a tall species the holes' distance moved one by 0.11 eV. No thicker slab of a metal was tested. No shift of a surface species from a free molecule was checked against measurements, and such a one also has the error of the face's vacuum level. The lines are for this coverage, and include the field of the species in the other cells. In three PBEsol tests outside metals, a quarter of the coverage moved a line by 0.14 to 0.37 eV, or 14 to 27% of the species' change to the vacuum level. A line also depends on its structure: bonds 0.02 Å shorter moved one molecule's Hf 4f by 0.22 eV.", "substrate": {"about": "Its own lines are of a hole in a supercell of 128 atoms of the bulk crystal, at the slab's calculated lattice. The scales' crystals have lattices of their own, so even a pure metal's line can differ a little from the one that sets its scale.", "doubt": "Ta's levels in the clean slab's middle lie 0.8 eV higher than the bulk's, from the Fermi level in r²SCAN. So the slab is probably too thin, or too distorted, and its lines and shifts may be off by as much.", "binding_energy_eV": {"Ta 4f7/2": {"r²SCAN": 24.02, "RPBE": 23.92, "PBEsol": 23.89}, "N 1s": {"r²SCAN": 398.42, "RPBE": 398.45, "PBEsol": 398.64}}, "clean_face's_work_function_eV": {"r²SCAN": 3.28, "RPBE": 3.18, "PBEsol": 3.49}, "work_function_with_the_species_in_r²SCAN_eV": 4.31}, "lines": [{"line": "S 2p3/2", "atom": "S1", "which_is": "S in F2S, bonded to 2 F, and to Ta of the surface", "atoms_like_it_with_itself": 1, "bond_lengths_ang": {"F": [1.59, 1.59], "surface Ta": [2.57]}, "height_over_the_clean_face's_outermost_heavy_atom_ang": 1.9, "binding_energy_eV": {"r²SCAN": 165.45, "RPBE": 165.31, "PBEsol": 165.35}, "shifts": [{"from": "free SF6's S bonded to 6 F", "eV": {"r²SCAN": -11.36, "RPBE": -11.07, "PBEsol": -10.73}, "initial-state_part_in_r²SCAN_eV": -6.99, "final-state_part_in_r²SCAN_eV": -4.37}], "in_r²SCAN": {"bader_charge_without_and_with_the_hole_e": [1.32, 0.88], "species'_gain_of_bader_electrons_with_the_hole": 1.06, "correction_for_the_hole's_images_already_included_eV": 0.0}}, {"line": "F 1s", "atom": "F2", "which_is": "F, bonded to Ta of the surface", "atoms_like_it_with_itself": 4, "bond_lengths_ang": {"surface Ta": [1.9]}, "height_over_the_clean_face's_outermost_heavy_atom_ang": 1.4, "binding_energy_eV": {"r²SCAN": 684.21, "RPBE": 684.17, "PBEsol": 684.2}, "shifts": [{"from": "free SF6's F bonded to S", "eV": {"r²SCAN": -7.39, "RPBE": -7.24, "PBEsol": -7.11}, "initial-state_part_in_r²SCAN_eV": -3.81, "final-state_part_in_r²SCAN_eV": -3.58}], "in_r²SCAN": {"bader_charge_without_and_with_the_hole_e": [-0.68, 0.0], "species'_gain_of_bader_electrons_with_the_hole": 0.4, "range_of_the_like_atoms'_initial-state_shifts_from_this_one_eV": [-0.01, 0.12], "correction_for_the_hole's_images_already_included_eV": -0.01}}, {"line": "F 1s", "atom": "F3", "which_is": "F in F2S, bonded to S", "atoms_like_it_with_itself": 2, "bond_lengths_ang": {"S": [1.59]}, "height_over_the_clean_face's_outermost_heavy_atom_ang": 2.5, "binding_energy_eV": {"r²SCAN": 686.11, "RPBE": 685.97, "PBEsol": 686.02}, "shifts": [{"from": "free SF6's F bonded to S", "eV": {"r²SCAN": -5.5, "RPBE": -5.44, "PBEsol": -5.28}, "initial-state_part_in_r²SCAN_eV": -1.52, "final-state_part_in_r²SCAN_eV": -3.98}], "in_r²SCAN": {"bader_charge_without_and_with_the_hole_e": [-0.65, 0.0], "species'_gain_of_bader_electrons_with_the_hole": 0.86, "correction_for_the_hole's_images_already_included_eV": -0.01}}, {"line": "Ta 4f7/2", "atom": "Ta4", "which_is": "surface Ta bonded to 5 N, and to S of the species", "atoms_like_it_with_itself": 1, "bond_lengths_ang": {"N": [2.2, 2.22, 2.23, 2.29, 2.33], "species S": [2.57]}, "height_over_the_clean_face's_outermost_heavy_atom_ang": -0.6, "binding_energy_eV": {"r²SCAN": 23.68, "RPBE": 23.55, "PBEsol": 23.52}, "shifts": [{"from": "the substrate's own line", "eV": {"r²SCAN": -0.34, "RPBE": -0.36, "PBEsol": -0.37}, "initial-state_part_in_r²SCAN_eV": -0.46, "final-state_part_in_r²SCAN_eV": 0.12}], "in_r²SCAN": {"bader_charge_without_and_with_the_hole_e": [1.77, 1.28], "correction_for_the_hole's_images_already_included_eV": 0.0}}, {"line": "Ta 4f7/2", "atom": "Ta5", "which_is": "surface Ta bonded to 5 N, and to F of the species", "atoms_like_it_with_itself": 4, "bond_lengths_ang": {"N": [2.17, 2.2, 2.24, 2.3, 2.31], "species F": [1.9]}, "height_over_the_clean_face's_outermost_heavy_atom_ang": -0.5, "binding_energy_eV": {"r²SCAN": 24.34, "RPBE": 24.15, "PBEsol": 24.1}, "shifts": [{"from": "the substrate's own line", "eV": {"r²SCAN": 0.32, "RPBE": 0.23, "PBEsol": 0.21}, "initial-state_part_in_r²SCAN_eV": 0.12, "final-state_part_in_r²SCAN_eV": 0.2}], "in_r²SCAN": {"bader_charge_without_and_with_the_hole_e": [2.18, 1.7], "range_of_the_like_atoms'_initial-state_shifts_from_this_one_eV": [-0.02, 0.3], "correction_for_the_hole's_images_already_included_eV": 0.0}}], "agreement_of_the_functionals": {"shifts_whose_sign_they_agree_on": 5, "shifts_whose_sign_they_disagree_on": 0, "their_mean_span": "0.25 eV, or 5% of the shifts' mean size"}, "clean_face's_top_atoms'_binding_energies_in_r²SCAN_eV": ["Ta bonded to 5 N, 0.7 Å deep: 23.85"], "structure": {"about": "In Å, with z along the outward normal. The atoms with lines are numbered, and the rest of the species and the slab's nearest atoms follow.", "cell_ang": [[12.409, 0.0, 0.0], [0.0, 12.409, 0.0], [0.0, 0.0, 18.0]], "atoms": ["S1 0.00 0.00 0.00", "F2 3.64 0.65 -0.54", "F3 -0.12 1.47 0.60", "Ta4 0.40 0.41 -2.51", "Ta5 0.46 3.75 -2.40", "F 1.42 -0.31 0.66", "F 0.30 3.82 -0.51", "F -2.64 0.60 -0.51", "F 0.27 -2.52 -0.52", "Ta 3.43 0.55 -2.43", "Ta -2.84 0.63 -2.42", "Ta 0.44 -2.51 -2.44", "N 1.86 2.09 -2.37", "N 2.04 5.26 -2.15", "N 2.04 -1.04 -2.25", "N -1.26 -1.05 -2.52", "N -1.21 5.23 -2.51", "N 0.41 0.75 -4.77", "N 0.35 3.51 -4.68", "N -1.18 2.13 -2.52", "Ta 1.77 -0.96 -4.51", "N 5.02 2.15 -2.50", "N -4.38 2.16 -2.13", "N 1.91 -4.14 -2.27", "Ta 0.45 6.64 -2.61", "Ta 1.79 5.20 -4.55", "Ta 3.37 3.65 -2.62", "Ta -1.03 -0.94 -4.68", "N 5.07 -1.01 -2.49", "N -4.29 -1.03 -2.30", "N -1.20 -4.13 -2.48", "Ta -1.01 5.24 -4.71", "Ta 2.07 2.14 -4.62"]}, "run_times": ["the ground state of a slab in VASP, in PBEsol and then RPBE and then r²SCAN (103 atoms): 2,351 s on 16 vCPUs (Intel Xeon).", "a core hole of a slab in VASP, in PBEsol and then RPBE and then r²SCAN, 5 runs (103 atoms): 1,497 to 2,962 s each on 16 vCPUs (AMD EPYC)."]}